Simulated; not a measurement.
{"formula": "Tl2Ni3F8", "space_group": "C2/m", "property": "Bader charges", "method": {"name": "r²SCAN+U (U = 2.4 eV on Ni), with Bader's analysis of the density", "program": "our DFT code", "known_error": "In our tests on over 100 crystals, our DFT code's and VASP's mean charges of an element differed by 0.01 e in the median, and by about 0.3 e at most, in perchlorates, where our DFT code's match a calculation with all the electrons."}, "notes": ["A Bader charge is not an oxidation state: in a salt it's usually smaller, and in an alloy it also counts how the atoms share the space.", "Our own script averages the atoms' charges, and gives any maximum of the density on a bond between two like atoms of a non-metal or metalloid to those atoms.", "The values leave out spin–orbit coupling.", "The remaining notes are on the crystal's structure and ground state.", "In our tests on five chlorides and bromides, the gap in r²SCAN with a U was up to 1.5 eV too narrow. We have tested no fluoride, whose gap may be several eV too narrow.", "With spin–orbit coupling a gap in r²SCAN+U is usually too narrow, so it needn't be nearer the real one than the gap without.", "r²SCAN+U can choose the wrong magnetic order, or give one to a crystal that really has none."], "caution": "The crystal's structure or ground state is in some doubt; see the notes after the results.", "values": {"mean_charges_e": {"Tl": 0.88, "Ni": 1.48, "F": -0.78}, "mean_basin_volumes_Å3": {"Tl": 32.5, "Ni": 9.0, "F": 14.2}}, "structure": {"cell": {"a": 13.456, "b": 6.144, "c": 5.298, "beta": 108.39}, "sites": [["Tl", "4i", 0.2879, 0, 0.83], ["Ni", "2a", 0, 0, 0], ["Ni", "4h", 0, 0.2541, 0.5], ["F", "4i", 0.0815, 0, 0.3988], ["F", "4i", 0.4102, 0, 0.548], ["F", "8j", 0.0823, 0.2269, 0.8843]], "relaxed_in": "r²SCAN+U (U = 2.4 eV on Ni)", "starting_structure": "a calculated one from the Alexandria database"}, "ground_state": {"method": "r²SCAN+U", "program": "our DFT code", "energy_above_hull_meV_per_atom": 33, "magnetic_order": "ferromagnetic", "kind_of_order_is_decided_in_this_method": false}, "notes_on_the_results": {"notes": ["The remaining notes are on the crystal's structure and ground state.", "The magnetic order is undecided, since the lowest states are too close to rank with confidence.", "The gap depends on the order: in r²SCAN+U and on the same k-points, another state, with opposed spins and no net moment, has a gap that is 0.17 eV wider."]}, "run_times": {"this_property": ["Our DFT code, r²SCAN+U single point with Bader charges (13 atoms, 192 k-points, spin-polarised): 53 s on 16 vCPUs (Intel Xeon)."]}}